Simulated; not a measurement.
{"material": "CaSn₃ on O-terminated diamond(111)", "family": "contacts to diamond", "design": {"semiconductor": "diamond", "face": "(111)", "contact": "CaSn3", "termination": "O"}, "name": "CaSn₃ on O-terminated diamond(111)", "semiconductor": "diamond", "semiconductor_face": "(111)", "contact": "CaSn3", "contact_structure": "relaxed from COD 5910066", "contact_space_group": "Pm-3m", "spin": "none, so any magnetic order is left out", "terminating_element": "O", "segregated_element": null, "method": "Periodic cells of alternating semiconductor and contact, each with two interfaces and its own orientation of the contact, which takes the strain. The learned potential PET-MAD chose each cell's endings and arrangement. Our DFT code then relaxed all but the semiconductor's middle in r²SCAN (PAW, 480 eV). A barrier joins r²SCAN's Fermi level to the bulk's HSE06 band edges through the electrostatic potential in that middle, with spin–orbit coupling in the valence edge. It and the interface energy are means of the cell's two interfaces. The interface energy is against the bulk semiconductor and the strained contact, whose strain energy is the learned potential's, at the chemical potentials given, which are in the middle of any range that is left free, and against the pure element for any added atoms. That with no reservoir has each cell at the potentials that favour it least, of those that the two crystals allow. A relaxation has settled once its forces are under 0.12 eV/Å and the next step promises under 0.03 eV, or once they are under 0.35 eV/Å and two steps have gained under 0.03 eV.", "check_against_measurements": {"summary": "This method failed its comparison with measurements on such contacts. Against published hole barriers of 38 contacts on bare or terminated diamond, it was 0.62 eV off (root mean square), and 0.31 eV too high on average. The difference between two contacts or terminations was 0.66 eV off, which ties with the 0.67 eV of predicting none. Compounds and interface energies are unchecked. That comparison came before terminated faces were made to keep their order, and a rerun of most of those cases was no better. The calculated gap is 5.30 eV, against a measured 5.47 (as quoted by Baumann and Nemanich, Journal of Applied Physics 83, 2072, 1998). So these values are this method's, and aren't known to be a real contact's.", "properties": {}}, "notes": ["the interface energy includes the added atoms' binding, against their own gas or crystal, so it can be negative", "every interface is clean and at 0 K; the search lets the outer 3 to 4 Å of each crystal mix, which for a reactive metal can take up most or all of the contact, as that may be only 11 Å thick", "the search is short and can miss the lowest arrangement, and the barriers have no image lowering or band bending", "the k-mesh is shifted to leave out the zone's centre, so states at a band's very edge aren't sampled; a negative barrier means that the Fermi level lies in the band, and its size is rough", "VASP supplied the band edges' small steps from the k-mesh to the true extrema, and the spin–orbit shift", "each face has one terminating atom for each of its outer atoms, and the search favoured arrangements that keep that layer on it under the contact"], "electron_barrier_eV": 4.18, "hole_barrier_eV": 1.11, "hse06_band_gap_eV": 5.3, "interface_energy_J_per_m2": -3.06, "interface_energy_with_no_reservoir_J_per_m2": -2.96, "values_are": "means over the cells", "cells_without_a_result": 0, "barrier_standard_error_eV": 0.37, "barrier_standard_error_is": "from the 0.52 eV by which such a contact's cells usually scatter", "chemical_potentials_against_the_elements_eV": {"C": 0.0, "Ca": -0.9, "Sn": -0.3}, "cells": [{"contact_face": "(111)", "contact_strains_percent": [-0.6, -0.6], "area_angstrom2": 38.4, "formula": "C154Ca6O14Sn16", "electron_barrier_eV": 4.16, "hole_barrier_eV": 1.14, "interface_energy_J_per_m2": -3.18, "k_mesh": [6, 6, 1], "largest_force_eV_per_angstrom": 0.257, "relaxation_settled": true, "thickest_mixed_layer_angstrom": 0.0, "contact_atoms": 22, "contact_atoms_over_3.6_angstrom_from_the_semiconductors": 16, "structure_from_the_learned_potential": {"lattice_angstrom": [[-1.259, 6.541, 0.0], [-5.035, -4.361, 0.0], [-1.253, -2.45, 41.218]], "species": ["Sn", "Sn", "Sn", "Ca", "Ca", "Sn", "Sn", "O", "O", "O", "O", "O", "O", "O", "C", "C", "C", "C", "C", "C", "C", "C", "C", "C", "C", "C", "C", "C", "C", "C", "C", "C", "C", "C", "C", "C", "C", "C", "C", "C", "C", "C", "C", "C", "C", "C", "C", "C", "C", "C", "C", "C", "C", "C", "C", "C", "C", "C", "C", "C", "C", "C", "C", "C", "C", "C", "C", "C", "C", "C", "C", "C", "C", "C", "C", "C", "C", "C", "C", "C", "C", "C", "C", "C", "C", "C", "C", "C", "C", "C", "C", "C", "C", "C", "C", "C", "C", "C", "C", "C", "C", "C", "C", "C", "C", "C", "C", "C", "C", "C", "C", "C", "C", "C", "C", "C", "C", "C", "C", "C", "C", "C", "C", "C", "C", "C", "C", "C", "C", "C", "C", "C", "C", "C", "C", "C", "C", "C", "C", "C", "C", "C", "C", "C", "C", "C", "C", "C", "C", "C", "C", "C", "C", "C", "C", "C", "C", "C", "C", "C", "C", "C", "C", "C", "C", "C", "C", "C", "O", "O", "O", "O", "O", "O", "O", "Sn", "Sn", "Ca", "Ca", "Sn", "Sn", "Sn", "Sn", "Sn", "Sn", "Ca", "Sn", "Sn", "Sn", "Ca"], "cartesian_positions_angstrom": [[-2.812, -2.415, -16.54], [-0.327, -0.052, -16.523], [-1.004, 2.996, -16.534], [-3.562, 0.826, -16.399], [-1.721, 4.82, -13.469], [-4.952, -2.785, -13.172], [-3.557, 0.828, -13.127], [-5.07, -0.027, -12.002], [-6.278, 2.125, -11.959], [-1.364, 2.209, -11.936], [-2.373, -0.075, -11.892], [-3.821, 2.312, -11.894], [-3.679, -2.072, -11.886], [-2.597, 4.3, -11.818], [-5.042, 0.001, -10.588], [-5.036, -4.369, -10.564], [-1.277, 2.185, -10.556], [-3.787, 2.203, -10.535], [-3.769, -2.164, -10.536], [-2.499, -0.007, -10.527], [-2.541, 4.348, -10.512], [-5.043, -1.446, -10.035], [-3.783, 0.731, -10.034], [-1.256, 5.086, -10.026], [-1.255, 0.729, -10.018], [-5.047, 2.914, -10.013], [-2.526, 2.9, -9.979], [-2.527, -1.449, -9.969], [-5.045, -1.447, -8.49], [-3.782, 0.73, -8.488], [-1.253, 5.092, -8.487], [-1.256, 0.727, -8.481], [-5.044, 2.914, -8.48], [-2.517, 2.904, -8.464], [-2.53, -1.452, -8.461], [-1.259, 3.64, -7.958], [-3.788, -0.719, -7.959], [-5.038, 1.458, -7.962], [-5.042, -2.9, -7.962], [-2.52, 1.451, -7.962], [-1.261, -0.729, -7.964], [-3.781, 3.633, -7.95], [-1.263, 3.637, -6.418], [-2.523, 1.446, -6.422], [-3.787, -0.729, -6.42], [-5.042, -2.906, -6.42], [-3.783, 3.633, -6.416], [-1.26, -0.726, -6.425], [-5.039, 1.453, -6.419], [-2.524, -0.005, -5.907], [-5.04, -4.361, -5.907], [-1.266, 2.18, -5.91], [-5.04, 0.001, -5.9], [-2.524, 4.362, -5.906], [-3.784, -2.183, -5.903], [-3.78, 2.179, -5.906], [-2.522, -0.005, -4.368], [-0.005, -0.002, -4.368], [-3.778, 2.18, -4.365], [-2.521, 4.36, -4.367], [-1.261, 2.178, -4.37], [-5.036, 0.001, -4.361], [-3.783, -2.179, -4.364], [-5.042, -1.454, -3.851], [-1.263, 5.086, -3.853], [-3.776, 0.727, -3.851], [-5.04, 2.906, -3.855], [-1.265, 0.725, -3.854], [-2.518, 2.906, -3.854], [-2.522, -1.457, -3.852], [-5.036, -1.454, -2.313], [-1.259, 5.088, -2.313], [-3.777, 0.727, -2.313], [-5.036, 2.907, -2.313], [-1.259, 0.727, -2.313], [-2.518, 2.907, -2.313], [-2.518, -1.454, -2.313], [-3.777, -0.727, -1.799], [-5.036, 1.454, -1.799], [-2.518, 1.454, -1.799], [-3.777, 3.634, -1.799], [-5.036, -2.907, -1.799], [-1.259, 3.634, -1.799], [-1.259, -0.727, -1.799], [-3.777, -0.727, -0.257], [-5.036, 1.454, -0.257], [-2.518, 1.454, -0.257], [-3.777, 3.634, -0.257], [-5.036, -2.907, -0.257], [-1.259, 3.634, -0.257], [-1.259, -0.727, -0.257], [-2.518, 0.0, 0.257], [-3.777, 2.18, 0.257], [-1.259, 2.18, 0.257], [-2.518, 4.361, 0.257], [-3.777, -2.18, 0.257], [-5.036, 0.0, 0.257], [-1.259, 6.541, 0.257], [-2.518, 0.0, 1.799], [-3.777, 2.18, 1.799], [-1.259, 2.18, 1.799], [-2.518, 4.361, 1.799], [-3.777, -2.18, 1.799], [-5.036, 0.0, 1.799], [-1.259, 6.541, 1.799], [-1.259, 0.727, 2.313], [-2.518, 2.907, 2.313], [-5.036, -1.454, 2.313], [-1.259, 5.088, 2.313], [-2.518, -1.454, 2.313], [-3.777, 0.727, 2.313], [-5.036, 2.907, 2.313], [-1.258, 0.728, 3.853], [-2.518, 2.907, 3.853], [-5.037, -1.455, 3.852], [-1.259, 5.088, 3.852], [-2.519, -1.454, 3.853], [-3.777, 0.726, 3.853], [-5.035, 2.906, 3.853], [-5.035, 1.452, 4.367], [-1.259, 3.635, 4.366], [-1.26, -0.727, 4.365], [-5.035, -2.908, 4.369], [-3.777, 3.634, 4.367], [-3.779, -0.728, 4.366], [-2.518, 1.453, 4.366], [-1.26, 3.635, 5.904], [-5.034, 1.453, 5.907], [-5.037, -2.91, 5.908], [-1.26, -0.727, 5.905], [-3.778, 3.635, 5.907], [-3.777, -0.728, 5.905], [-2.519, 1.455, 5.904], [0.001, -0.005, 6.422], [-1.26, 2.184, 6.418], [-2.52, 0.001, 6.418], [-3.775, 2.182, 6.421], [-3.782, -2.182, 6.421], [-5.035, -0.002, 6.419], [-2.518, 4.361, 6.421], [-2.522, 0.002, 7.953], [0.004, 0.0, 7.96], [-1.262, 2.183, 7.957], [-3.784, -2.183, 7.961], [-3.773, 2.184, 7.962], [-5.037, -0.002, 7.961], [-2.517, 4.36, 7.961], [-1.259, 0.728, 8.464], [-2.525, -1.458, 8.465], [-3.78, 0.732, 8.478], [-5.03, 2.903, 8.484], [-1.255, 5.085, 8.483], [-2.516, 2.914, 8.489], [-5.043, -1.454, 8.49], [-1.262, 0.733, 9.973], [-2.53, -1.455, 9.98], [-3.775, 0.729, 10.012], [-5.036, 2.898, 10.021], [-1.255, 5.083, 10.023], [-2.518, 2.918, 10.034], [-5.039, -1.456, 10.037], [-1.281, -0.72, 10.51], [-2.504, 1.456, 10.532], [-3.768, -0.717, 10.534], [-5.036, -2.934, 10.53], [-3.787, 3.647, 10.554], [-5.037, 1.443, 10.565], [-1.264, 3.638, 10.583], [-1.349, -0.696, 11.818], [-2.375, 1.42, 11.884], [-3.684, -0.631, 11.894], [-5.024, -3.077, 11.896], [-3.805, 3.734, 11.934], [-5.073, 1.4, 11.962], [-1.296, 3.654, 11.997], [-4.847, -1.593, 13.122], [-3.629, 2.166, 13.168], [-1.716, 5.366, 13.469], [-4.839, -1.581, 16.386], [-2.924, 3.868, 16.484], [-5.169, 1.729, 16.444], [-2.242, 0.53, 16.486], [-0.375, 0.908, 19.047], [-2.811, -1.2, 19.042], [-1.034, 4.299, 19.032], [-3.493, 2.059, 19.39], [-4.13, 0.284, 22.123], [-1.648, 2.411, 22.122], [-3.469, -3.087, 22.143], [-0.995, -0.848, 21.794]]}, "structure_relaxed_in_r2scan": {"lattice_angstrom": [[-1.259, 6.541, 0.0], [-5.035, -4.361, 0.0], [-1.188, -2.289, 41.316]], "species": ["Sn", "Sn", "Sn", "Ca", "Ca", "Sn", "Sn", "O", "O", "O", "O", "O", "O", "O", "C", "C", "C", "C", "C", "C", "C", "C", "C", "C", "C", "C", "C", "C", "C", "C", "C", "C", "C", "C", "C", "C", "C", "C", "C", "C", "C", "C", "C", "C", "C", "C", "C", "C", "C", "C", "C", "C", "C", "C", "C", "C", "C", "C", "C", "C", "C", "C", "C", "C", "C", "C", "C", "C", "C", "C", "C", "C", "C", "C", "C", "C", "C", "C", "C", "C", "C", "C", "C", "C", "C", "C", "C", "C", "C", "C", "C", "C", "C", "C", "C", "C", "C", "C", "C", "C", "C", "C", "C", "C", "C", "C", "C", "C", "C", "C", "C", "C", "C", "C", "C", "C", "C", "C", "C", "C", "C", "C", "C", "C", "C", "C", "C", "C", "C", "C", "C", "C", "C", "C", "C", "C", "C", "C", "C", "C", "C", "C", "C", "C", "C", "C", "C", "C", "C", "C", "C", "C", "C", "C", "C", "C", "C", "C", "C", "C", "C", "C", "C", "C", "C", "C", "C", "C", "O", "O", "O", "O", "O", "O", "O", "Sn", "Sn", "Ca", "Ca", "Sn", "Sn", "Sn", "Sn", "Sn", "Sn", "Ca", "Sn", "Sn", "Sn", "Ca"], "cartesian_positions_angstrom": [[-2.75, -2.396, -16.51], [-0.318, 0.046, -16.453], [-1.132, 3.117, -16.55], [-3.565, 0.834, -16.422], [-1.744, 4.911, -13.487], [-4.964, -2.764, -13.191], [-3.588, 0.796, -13.156], [-5.079, -0.036, -12.006], [-6.269, 2.131, -11.964], [-1.362, 2.21, -11.933], [-2.361, -0.073, -11.925], [-3.811, 2.286, -11.915], [-3.681, -2.08, -11.887], [-2.592, 4.296, -11.838], [-5.032, -0.01, -10.597], [-5.023, -4.37, -10.576], [-1.263, 2.174, -10.568], [-3.773, 2.179, -10.559], [-3.762, -2.181, -10.542], [-2.486, -0.022, -10.557], [-2.522, 4.332, -10.534], [-5.046, -1.444, -10.036], [-3.776, 0.723, -10.05], [-1.256, 5.091, -10.031], [-1.255, 0.727, -10.023], [-5.038, 2.908, -10.016], [-2.522, 2.896, -9.987], [-2.524, -1.453, -9.979], [-5.042, -1.45, -8.493], [-3.78, 0.722, -8.497], [-1.254, 5.087, -8.49], [-1.254, 0.727, -8.486], [-5.039, 2.909, -8.483], [-2.521, 2.896, -8.473], [-2.521, -1.451, -8.467], [-1.263, 3.634, -7.965], [-3.785, -0.724, -7.965], [-5.035, 1.456, -7.968], [-5.036, -2.902, -7.967], [-2.52, 1.447, -7.965], [-1.257, -0.725, -7.964], [-3.779, 3.633, -7.96], [-1.26, 3.634, -6.424], [-2.52, 1.453, -6.424], [-3.782, -0.724, -6.425], [-5.039, -2.908, -6.426], [-3.781, 3.634, -6.424], [-1.262, -0.727, -6.424], [-5.039, 1.455, -6.423], [-2.522, 0.002, -5.91], [-5.04, -4.362, -5.907], [-1.259, 2.18, -5.91], [-5.038, 0.002, -5.907], [-2.52, 4.359, -5.909], [-3.781, -2.179, -5.912], [-3.778, 2.18, -5.908], [-2.519, -0.002, -4.369], [-0.003, -0.002, -4.366], [-3.778, 2.184, -4.367], [-2.52, 4.362, -4.368], [-1.262, 2.176, -4.369], [-5.037, 0.002, -4.366], [-3.781, -2.183, -4.37], [-5.039, -1.455, -3.855], [-1.261, 5.087, -3.852], [-3.776, 0.729, -3.855], [-5.039, 2.906, -3.853], [-1.26, 0.724, -3.852], [-2.516, 2.908, -3.854], [-2.522, -1.455, -3.854], [-5.036, -1.454, -2.313], [-1.259, 5.088, -2.313], [-3.777, 0.727, -2.313], [-5.036, 2.907, -2.313], [-1.259, 0.727, -2.313], [-2.518, 2.907, -2.313], [-2.518, -1.454, -2.313], [-3.777, -0.727, -1.799], [-5.036, 1.454, -1.799], [-2.518, 1.454, -1.799], [-3.777, 3.634, -1.799], [-5.036, -2.907, -1.799], [-1.259, 3.634, -1.799], [-1.259, -0.727, -1.799], [-3.777, -0.727, -0.257], [-5.036, 1.454, -0.257], [-2.518, 1.454, -0.257], [-3.777, 3.634, -0.257], [-5.036, -2.907, -0.257], [-1.259, 3.634, -0.257], [-1.259, -0.727, -0.257], [-2.518, 0.0, 0.257], [-3.777, 2.18, 0.257], [-1.259, 2.18, 0.257], [-2.518, 4.361, 0.257], [-3.777, -2.18, 0.257], [-5.036, 0.0, 0.257], [-1.259, 6.541, 0.257], [-2.518, 0.0, 1.799], [-3.777, 2.18, 1.799], [-1.259, 2.18, 1.799], [-2.518, 4.361, 1.799], [-3.777, -2.18, 1.799], [-5.036, 0.0, 1.799], [-1.259, 6.541, 1.799], [-1.259, 0.727, 2.313], [-2.518, 2.907, 2.313], [-5.036, -1.454, 2.313], [-1.259, 5.088, 2.313], [-2.518, -1.454, 2.313], [-3.777, 0.727, 2.313], [-5.036, 2.907, 2.313], [-1.26, 0.729, 3.853], [-2.518, 2.909, 3.853], [-5.036, -1.453, 3.854], [-1.262, 5.089, 3.852], [-2.52, -1.455, 3.853], [-3.779, 0.73, 3.853], [-5.035, 2.906, 3.853], [-5.038, 1.453, 4.369], [-1.259, 3.636, 4.368], [-1.262, -0.726, 4.366], [-5.034, -2.908, 4.366], [-3.777, 3.634, 4.369], [-3.777, -0.725, 4.368], [-2.519, 1.456, 4.367], [-1.26, 3.633, 5.909], [-5.034, 1.454, 5.911], [-5.038, -2.91, 5.907], [-1.261, -0.725, 5.907], [-3.777, 3.636, 5.909], [-3.777, -0.729, 5.908], [-2.521, 1.455, 5.907], [0.001, -0.004, 6.425], [-1.26, 2.18, 6.422], [-2.52, 0.003, 6.423], [-3.776, 2.184, 6.426], [-3.782, -2.184, 6.425], [-5.035, -0.002, 6.425], [-2.517, 4.363, 6.424], [-2.523, 0.0, 7.959], [0.002, -0.004, 7.964], [-1.258, 2.181, 7.961], [-3.78, -2.186, 7.966], [-3.775, 2.178, 7.968], [-5.037, -0.001, 7.968], [-2.517, 4.358, 7.964], [-1.259, 0.729, 8.47], [-2.524, -1.455, 8.473], [-3.78, 0.729, 8.487], [-5.034, 2.902, 8.486], [-1.259, 5.084, 8.489], [-2.515, 2.911, 8.487], [-5.038, -1.453, 8.493], [-1.262, 0.727, 9.979], [-2.527, -1.457, 9.988], [-3.778, 0.728, 10.018], [-5.035, 2.898, 10.02], [-1.255, 5.079, 10.029], [-2.515, 2.912, 10.03], [-5.034, -1.456, 10.046], [-1.288, -0.71, 10.534], [-2.513, 1.463, 10.546], [-3.774, -0.705, 10.561], [-5.042, -2.921, 10.548], [-3.789, 3.656, 10.56], [-5.049, 1.457, 10.575], [-1.269, 3.641, 10.596], [-1.347, -0.697, 11.837], [-2.381, 1.431, 11.889], [-3.692, -0.632, 11.919], [-5.031, -3.065, 11.909], [-3.809, 3.742, 11.927], [-5.077, 1.404, 11.961], [-1.3, 3.653, 12.007], [-4.863, -1.591, 13.158], [-3.635, 2.187, 13.183], [-1.687, 5.362, 13.492], [-4.862, -1.735, 16.416], [-2.91, 3.876, 16.496], [-5.186, 1.604, 16.489], [-2.31, 0.466, 16.486], [-0.362, 1.028, 19.175], [-2.798, -1.144, 19.051], [-1.038, 4.372, 19.039], [-3.495, 2.119, 19.426], [-4.106, 0.402, 22.194], [-1.57, 2.462, 22.168], [-3.498, -2.988, 22.207], [-0.997, -0.836, 21.887]]}}, {"contact_face": "(111)", "contact_strains_percent": [-0.6, -0.6], "area_angstrom2": 38.4, "formula": "C154Ca5O14Sn14", "electron_barrier_eV": 4.21, "hole_barrier_eV": 1.09, "interface_energy_J_per_m2": -2.93, "k_mesh": [6, 6, 1], "largest_force_eV_per_angstrom": 0.272, "relaxation_settled": true, "thickest_mixed_layer_angstrom": 0.0, "contact_atoms": 19, "contact_atoms_over_3.6_angstrom_from_the_semiconductors": 12, "structure_from_the_learned_potential": {"lattice_angstrom": [[-1.259, 6.541, 0.0], [-5.035, -4.361, 0.0], [-1.974, -0.568, 38.205]], "species": ["Sn", "Sn", "Sn", "Ca", "Ca", "Sn", "Sn", "O", "O", "O", "O", "O", "O", "O", "C", "C", "C", "C", "C", "C", "C", "C", "C", "C", "C", "C", "C", "C", "C", "C", "C", "C", "C", "C", "C", "C", "C", "C", "C", "C", "C", "C", "C", "C", "C", "C", "C", "C", "C", "C", "C", "C", "C", "C", "C", "C", "C", "C", "C", "C", "C", "C", "C", "C", "C", "C", "C", "C", "C", "C", "C", "C", "C", "C", "C", "C", "C", "C", "C", "C", "C", "C", "C", "C", "C", "C", "C", "C", "C", "C", "C", "C", "C", "C", "C", "C", "C", "C", "C", "C", "C", "C", "C", "C", "C", "C", "C", "C", "C", "C", "C", "C", "C", "C", "C", "C", "C", "C", "C", "C", "C", "C", "C", "C", "C", "C", "C", "C", "C", "C", "C", "C", "C", "C", "C", "C", "C", "C", "C", "C", "C", "C", "C", "C", "C", "C", "C", "C", "C", "C", "C", "C", "C", "C", "C", "C", "C", "C", "C", "C", "C", "C", "C", "C", "C", "C", "C", "C", "O", "O", "O", "O", "O", "O", "O", "Sn", "Sn", "Sn", "Ca", "Ca", "Sn", "Sn", "Sn", "Sn", "Ca", "Sn", "Sn"], "cartesian_positions_angstrom": [[-3.352, 1.141, -16.296], [-0.237, 0.292, -16.327], [-2.976, -2.07, -16.264], [-1.05, 3.561, -16.393], [-1.786, -0.555, -13.459], [-4.917, 2.849, -13.183], [-1.067, 3.493, -13.115], [-2.55, 4.361, -11.963], [-3.778, -2.087, -11.978], [-1.323, 6.481, -11.966], [-4.939, 0.103, -11.881], [-1.222, 2.015, -11.879], [-3.635, 2.148, -11.899], [-2.593, 0.049, -11.807], [-3.772, -2.161, -10.582], [-2.511, 4.362, -10.563], [-6.3, 2.171, -10.568], [-5.019, 0.013, -10.527], [-3.755, 2.184, -10.541], [-1.249, 2.16, -10.523], [-2.532, 0.013, -10.504], [-5.033, 2.914, -10.056], [-1.256, 5.09, -10.019], [-2.513, -1.46, -10.012], [-5.026, -1.451, -10.014], [-2.506, 2.912, -10.01], [-1.248, 0.724, -9.986], [-3.78, 0.738, -9.964], [-5.035, 2.911, -8.499], [-5.025, -1.452, -8.477], [-1.263, 5.09, -8.48], [-2.513, 2.904, -8.477], [-2.515, -1.465, -8.478], [-1.25, 0.727, -8.466], [-3.782, 0.734, -8.458], [-1.255, 3.634, -7.968], [-5.04, 1.462, -7.957], [-3.774, 3.629, -7.96], [-1.26, -0.727, -7.956], [-5.027, -2.906, -7.956], [-3.77, -0.725, -7.953], [-2.515, 1.452, -7.948], [-1.263, 3.634, -6.428], [-5.043, 1.454, -6.419], [-1.26, -0.728, -6.417], [-3.779, 3.633, -6.418], [-2.519, 1.457, -6.414], [-3.78, -0.728, -6.416], [-5.038, -2.905, -6.416], [-2.518, 4.36, -5.905], [-5.043, -0.002, -5.904], [-3.782, 2.181, -5.904], [-1.262, 2.185, -5.902], [-2.519, -0.0, -5.906], [-0.002, 0.002, -5.903], [-3.78, -2.181, -5.903], [-3.78, 2.181, -4.364], [-2.522, 4.362, -4.364], [-1.259, 2.18, -4.363], [-2.518, 0.0, -4.366], [-5.038, 0.002, -4.364], [-3.782, -2.178, -4.364], [-5.038, -4.36, -4.365], [-5.039, -1.45, -3.85], [-1.262, 5.089, -3.852], [-3.777, 0.727, -3.852], [-5.038, 2.91, -3.852], [-1.26, 0.727, -3.851], [-2.519, 2.908, -3.852], [-2.523, -1.452, -3.852], [-5.036, -1.454, -2.313], [-1.259, 5.088, -2.313], [-3.777, 0.727, -2.313], [-5.036, 2.907, -2.313], [-1.259, 0.727, -2.313], [-2.518, 2.907, -2.313], [-2.518, -1.454, -2.313], [-3.777, -0.727, -1.799], [-5.036, 1.454, -1.799], [-2.518, 1.454, -1.799], [-3.777, 3.634, -1.799], [-5.036, -2.907, -1.799], [-1.259, 3.634, -1.799], [-1.259, -0.727, -1.799], [-3.777, -0.727, -0.257], [-5.036, 1.454, -0.257], [-2.518, 1.454, -0.257], [-3.777, 3.634, -0.257], [-5.036, -2.907, -0.257], [-1.259, 3.634, -0.257], [-1.259, -0.727, -0.257], [-2.518, 0.0, 0.257], [-3.777, 2.18, 0.257], [-1.259, 2.18, 0.257], [-2.518, 4.361, 0.257], [-3.777, -2.18, 0.257], [-5.036, 0.0, 0.257], [-1.259, 6.541, 0.257], [-2.518, 0.0, 1.799], [-3.777, 2.18, 1.799], [-1.259, 2.18, 1.799], [-2.518, 4.361, 1.799], [-3.777, -2.18, 1.799], [-5.036, 0.0, 1.799], [-1.259, 6.541, 1.799], [-1.259, 0.727, 2.313], [-2.518, 2.907, 2.313], [-5.036, -1.454, 2.313], [-1.259, 5.088, 2.313], [-2.518, -1.454, 2.313], [-3.777, 0.727, 2.313], [-5.036, 2.907, 2.313], [-1.258, 0.727, 3.852], [-2.516, 2.906, 3.853], [-5.036, -1.454, 3.851], [-1.257, 5.088, 3.853], [-2.519, -1.455, 3.852], [-3.777, 0.727, 3.852], [-5.036, 2.907, 3.851], [-3.777, -0.727, 4.363], [-2.517, 1.453, 4.365], [-3.776, 3.632, 4.364], [-1.257, 3.634, 4.366], [-5.034, 1.455, 4.369], [-1.26, -0.729, 4.362], [-5.036, -2.907, 4.366], [-3.776, -0.727, 5.9], [-2.519, 1.454, 5.904], [-1.258, 3.633, 5.906], [-3.776, 3.634, 5.903], [-5.036, -2.908, 5.904], [-1.26, -0.728, 5.902], [-5.036, 1.454, 5.91], [-0.004, 0.0, 6.418], [-3.778, -2.18, 6.414], [-2.518, 4.358, 6.418], [-5.033, -0.001, 6.417], [-1.26, 2.18, 6.42], [-3.775, 2.182, 6.42], [-2.518, 0.0, 6.416], [-0.0, -0.001, 7.954], [-3.778, -2.177, 7.949], [-5.034, 0.001, 7.954], [-2.518, 4.355, 7.958], [-2.518, 0.002, 7.954], [-3.775, 2.182, 7.962], [-1.262, 2.182, 7.964], [-1.257, 5.083, 8.468], [-5.036, 2.915, 8.464], [-5.035, -1.451, 8.472], [-3.773, 0.727, 8.478], [-1.263, 0.725, 8.475], [-2.521, -1.454, 8.468], [-2.518, 2.905, 8.495], [-1.25, 5.088, 9.994], [-5.04, 2.919, 9.99], [-2.522, -1.452, 10.001], [-1.267, 0.721, 10.014], [-5.033, -1.457, 10.012], [-3.777, 0.728, 10.02], [-2.512, 2.91, 10.053], [-5.036, 1.478, 10.502], [-1.25, -0.745, 10.511], [-5.053, -2.917, 10.518], [-3.778, -0.727, 10.525], [-3.786, 3.641, 10.541], [-1.235, 3.644, 10.556], [-2.519, 1.446, 10.576], [-5.036, 1.649, 11.85], [-1.193, -0.899, 11.864], [-5.168, -2.952, 11.898], [-3.756, 3.641, 11.926], [-3.745, -0.704, 11.94], [-1.192, 3.633, 11.947], [-2.554, 1.449, 11.976], [-3.912, -2.361, 13.281], [-5.023, 0.388, 13.278], [-1.62, 0.195, 13.366], [-2.474, 3.022, 13.519], [-4.205, -0.749, 16.186], [-4.593, 2.536, 16.457], [-2.334, 4.609, 16.575], [-1.69, 1.527, 16.544], [-3.537, 0.947, 19.17], [-0.32, -0.034, 19.139], [-0.898, 3.239, 19.187], [-2.902, -2.165, 19.102]]}, "structure_relaxed_in_r2scan": {"lattice_angstrom": [[-1.259, 6.541, 0.0], [-5.035, -4.361, 0.0], [-2.173, -0.988, 38.404]], "species": ["Sn", "Sn", "Sn", "Ca", "Ca", "Sn", "Sn", "O", "O", "O", "O", "O", "O", "O", "C", "C", "C", "C", "C", "C", "C", "C", "C", "C", "C", "C", "C", "C", "C", "C", "C", "C", "C", "C", "C", "C", "C", "C", "C", "C", "C", "C", "C", "C", "C", "C", "C", "C", "C", "C", "C", "C", "C", "C", "C", "C", "C", "C", "C", "C", "C", "C", "C", "C", "C", "C", "C", "C", "C", "C", "C", "C", "C", "C", "C", "C", "C", "C", "C", "C", "C", "C", "C", "C", "C", "C", "C", "C", "C", "C", "C", "C", "C", "C", "C", "C", "C", "C", "C", "C", "C", "C", "C", "C", "C", "C", "C", "C", "C", "C", "C", "C", "C", "C", "C", "C", "C", "C", "C", "C", "C", "C", "C", "C", "C", "C", "C", "C", "C", "C", "C", "C", "C", "C", "C", "C", "C", "C", "C", "C", "C", "C", "C", "C", "C", "C", "C", "C", "C", "C", "C", "C", "C", "C", "C", "C", "C", "C", "C", "C", "C", "C", "C", "C", "C", "C", "C", "C", "O", "O", "O", "O", "O", "O", "O", "Sn", "Sn", "Sn", "Ca", "Ca", "Sn", "Sn", "Sn", "Sn", "Ca", "Sn", "Sn"], "cartesian_positions_angstrom": [[-3.571, 1.172, -16.311], [-0.161, 0.016, -16.533], [-2.78, -1.901, -16.416], [-0.996, 3.246, -16.379], [-1.753, -0.571, -13.476], [-4.921, 2.863, -13.204], [-1.07, 3.476, -13.149], [-2.549, 4.353, -11.978], [-3.791, -2.091, -11.968], [-1.326, 6.48, -11.964], [-4.952, 0.095, -11.903], [-1.238, 2.01, -11.896], [-3.65, 2.145, -11.901], [-2.604, 0.042, -11.827], [-3.775, -2.179, -10.586], [-2.512, 4.349, -10.582], [-6.3, 2.16, -10.578], [-5.022, -0.0, -10.55], [-3.757, 2.169, -10.552], [-1.252, 2.147, -10.544], [-2.533, -0.001, -10.527], [-5.045, 2.909, -10.05], [-1.267, 5.087, -10.026], [-2.52, -1.459, -10.023], [-5.038, -1.451, -10.024], [-2.514, 2.91, -10.017], [-1.258, 0.724, -9.992], [-3.791, 0.734, -9.975], [-5.039, 2.904, -8.495], [-5.032, -1.456, -8.485], [-1.264, 5.089, -8.484], [-2.516, 2.907, -8.482], [-2.518, -1.465, -8.485], [-1.253, 0.722, -8.472], [-3.78, 0.73, -8.464], [-1.258, 3.636, -7.97], [-5.041, 1.455, -7.961], [-3.78, 3.63, -7.966], [-1.263, -0.729, -7.962], [-5.031, -2.906, -7.962], [-3.775, -0.729, -7.962], [-2.516, 1.454, -7.957], [-1.256, 3.634, -6.428], [-5.037, 1.453, -6.42], [-1.255, -0.73, -6.423], [-3.775, 3.638, -6.422], [-2.52, 1.454, -6.42], [-3.778, -0.733, -6.423], [-5.038, -2.904, -6.421], [-2.512, 4.36, -5.908], [-5.035, -0.002, -5.908], [-3.778, 2.185, -5.909], [-1.263, 2.183, -5.908], [-2.517, -0.004, -5.916], [0.003, 0.002, -5.907], [-3.777, -2.185, -5.905], [-3.78, 2.18, -4.368], [-2.52, 4.36, -4.365], [-1.259, 2.18, -4.367], [-2.518, 0.002, -4.374], [-5.036, 0.0, -4.366], [-3.775, -2.182, -4.364], [-5.039, -4.36, -4.366], [-5.034, -1.455, -3.854], [-1.26, 5.088, -3.855], [-3.775, 0.726, -3.855], [-5.038, 2.906, -3.854], [-1.261, 0.727, -3.854], [-2.519, 2.905, -3.855], [-2.518, -1.45, -3.854], [-5.036, -1.454, -2.313], [-1.259, 5.088, -2.313], [-3.777, 0.727, -2.313], [-5.036, 2.907, -2.313], [-1.259, 0.727, -2.313], [-2.518, 2.907, -2.313], [-2.518, -1.454, -2.313], [-3.777, -0.727, -1.799], [-5.036, 1.454, -1.799], [-2.518, 1.454, -1.799], [-3.777, 3.634, -1.799], [-5.036, -2.907, -1.799], [-1.259, 3.634, -1.799], [-1.259, -0.727, -1.799], [-3.777, -0.727, -0.257], [-5.036, 1.454, -0.257], [-2.518, 1.454, -0.257], [-3.777, 3.634, -0.257], [-5.036, -2.907, -0.257], [-1.259, 3.634, -0.257], [-1.259, -0.727, -0.257], [-2.518, 0.0, 0.257], [-3.777, 2.18, 0.257], [-1.259, 2.18, 0.257], [-2.518, 4.361, 0.257], [-3.777, -2.18, 0.257], [-5.036, 0.0, 0.257], [-1.259, 6.541, 0.257], [-2.518, 0.0, 1.799], [-3.777, 2.18, 1.799], [-1.259, 2.18, 1.799], [-2.518, 4.361, 1.799], [-3.777, -2.18, 1.799], [-5.036, 0.0, 1.799], [-1.259, 6.541, 1.799], [-1.259, 0.727, 2.313], [-2.518, 2.907, 2.313], [-5.036, -1.454, 2.313], [-1.259, 5.088, 2.313], [-2.518, -1.454, 2.313], [-3.777, 0.727, 2.313], [-5.036, 2.907, 2.313], [-1.26, 0.727, 3.854], [-2.517, 2.905, 3.854], [-5.036, -1.452, 3.855], [-1.26, 5.086, 3.855], [-2.517, -1.455, 3.854], [-3.778, 0.727, 3.854], [-5.034, 2.906, 3.854], [-3.775, -0.726, 4.366], [-2.518, 1.452, 4.369], [-3.774, 3.632, 4.366], [-1.26, 3.633, 4.37], [-5.036, 1.453, 4.368], [-1.258, -0.727, 4.368], [-5.035, -2.908, 4.364], [-3.774, -0.728, 5.905], [-2.515, 1.454, 5.91], [-1.259, 3.631, 5.912], [-3.778, 3.635, 5.907], [-5.033, -2.908, 5.905], [-1.261, -0.728, 5.91], [-5.035, 1.454, 5.911], [-0.002, -0.0, 6.421], [-3.778, -2.179, 6.421], [-2.518, 4.358, 6.424], [-5.032, -0.002, 6.418], [-1.255, 2.178, 6.426], [-3.773, 2.181, 6.423], [-2.519, 0.001, 6.424], [0.003, -0.002, 7.962], [-3.779, -2.179, 7.958], [-5.033, -0.0, 7.958], [-2.515, 4.36, 7.966], [-2.517, -0.003, 7.964], [-3.776, 2.18, 7.967], [-1.259, 2.18, 7.97], [-1.253, 5.084, 8.476], [-5.034, 2.914, 8.473], [-5.035, -1.451, 8.48], [-3.774, 0.726, 8.48], [-1.262, 0.722, 8.479], [-2.519, -1.457, 8.475], [-2.514, 2.908, 8.489], [-1.249, 5.082, 10.008], [-5.037, 2.913, 10.002], [-2.514, -1.456, 10.008], [-1.266, 0.722, 10.02], [-5.031, -1.453, 10.023], [-3.777, 0.727, 10.027], [-2.511, 2.905, 10.048], [-5.041, 1.477, 10.523], [-1.25, -0.742, 10.529], [-5.053, -2.913, 10.516], [-3.768, -0.728, 10.529], [-3.779, 3.639, 10.54], [-1.237, 3.644, 10.571], [-2.526, 1.452, 10.576], [-5.06, 1.659, 11.883], [-1.203, -0.911, 11.884], [-5.187, -2.944, 11.901], [-3.741, 3.637, 11.924], [-3.721, -0.722, 11.945], [-1.174, 3.633, 11.97], [-2.581, 1.461, 11.976], [-3.896, -2.381, 13.256], [-4.937, 0.365, 13.285], [-1.545, 0.296, 13.329], [-2.474, 3.055, 13.503], [-4.046, -0.714, 16.306], [-4.449, 2.625, 16.434], [-2.061, 5.056, 16.186], [-1.628, 1.669, 16.538], [-3.399, 1.099, 19.082], [-0.303, -0.245, 19.199], [-0.815, 3.094, 19.36], [-2.846, -2.287, 19.198]]}}], "notes_on_the_results": {"notes": ["the search could add or remove atoms at the chemical potentials given, as if from a reservoir, and the interface energy includes what that gained; had the two crystals been their only source, with pure elements left over, the same cells would give −2.96 J/m², or less if those elements reacted in turn"]}, "run_times": ["structure search with the learned potential PET-MAD, 2 runs (187 to 190 atoms): 1,469 to 1,616 s each on 16 vCPUs (AMD EPYC).", "r²SCAN relaxation in our DFT code, 2 runs (187 to 190 atoms): 121 to 166 s each on 16 vCPUs (AMD EPYC).", "r²SCAN single point in our DFT code, 2 runs (187 to 190 atoms): 621 s each on 16 vCPUs (AMD EPYC)."]}